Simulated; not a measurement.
{"film": "amorphous Ga–Zn oxide (Ga:Zn = 2:1)", "defect": "one added H", "method": "Plane-wave PAW DFT in VASP 6.6.1, with the potentials In_d, Ga_d_GW, Zn, O and H, at 450 eV, in a periodic amorphous cell of about 72 metal atoms, made self-consistent at the one k-point (¼, ¼, ¼). Each run begins with a rough one in PBEsol, which in a charged cell gives a BRMIX warning, as it starts from neutral atoms. Every run is a single point at a structure that r²SCAN relaxed in our DFT code, in a cell that a learned potential had quenched. A defect's structure is a minimum from a search about one site. It needn't be the lowest there, nor its charge the stable one. The cell has one defect for about 100 O, and a uniform background cancels any charge. Its O are matched to the perfect film's by the least movement, which also names any vacant site, and a distance from the defect is from the nearest of that site and its H. r²SCAN and LAK are meta-GGAs, and HSE06 is a screened hybrid. A quadrupole coupling, as NMR sees it, is C_Q = eQV_zz/h, where V_zz is the largest principal value in size of the electric field gradient at the nucleus, with the atoms at rest and no spin. η is that tensor's asymmetry, from 0 to 1, and near 1 the sign of C_Q means little. Q is 2.85783 for ²H, −25.58 for ¹⁷O, 772 for ¹¹⁵In, 107 for ⁷¹Ga and 122 for ⁶⁷Zn, in mb (Pyykkö, Mol. Phys. 116, 1328, 2018), the last good to 8%. The cores are frozen, so their polarisation is left out. The atoms described are any H, any hydroxyl's O, the nearest metal to any H on metal and, where electrons are trapped, the nearby metal or pair of metals whose spheres gain most s electrons in r²SCAN. Beside an H, those must also match the metals that hold the electrons in our DFT code. If that leaves no O or no metal, the most changed one is added, which is that within 4 Å whose 1s level the defect moves most, up or down. In, Ga and Zn count as bonded to O within 2.65, 2.35 and 2.5 Å, and to H within 2.45, 2.2 and 2.25, and H to O within 1.3.", "film's_making": "The film is modelled by 8 cubic, periodic and stoichiometric cells of 168 atoms, with no surface and no hydrogen of their own. A learned potential cooled each from a melt, at 10 K/ps from 1,900 to 700 K, at no pressure. r²SCAN relaxed the cells to zero pressure, though a cube keeps a shear stress of about 1 GPa, and aged them: it put a vacancy (neutral, and +2) or a proton at each O, or a hydride beside each metal atom, relaxed, undid that and relaxed again, and kept any form that was over 0.04 eV lower with no O–O or metal–metal bond. A wider search can still find lower ones. A sputtered or ALD film isn't made so, and its structure may differ.", "known_errors": "Against PySCF's r²SCAN with all electrons in 11 small molecules, the gradients at In, Ga and Zn were on average 10 to 12% too small with the usual potentials, and 2 to 4% with semicore ones, which free the next s and p shells. With either they were about 4% too small at O, and 3% too large at H. In four cells of amorphous InGaZnO₄, semicore potentials raised In's by 10%, Ga's by 9% and Zn's by 4%. No value here is corrected for that. In five defects' cells with the usual potentials, a cutoff of 600 eV or four k-points moved an element's in r²SCAN by under 1% on average. No larger cell was tried, and no second code has repeated a film.", "lab_check": "Against seven measured couplings of Zn, Ga and O in crystalline oxides and hydroxides, r²SCAN's median miss was 20%, which misses our bar of 15%, LAK's 20% and HSE06's 18%. r²SCAN's were 20 to 26% too small at three Ga, 43% at the one Zn, and up to 17% too large at three O. With semicore potentials, which we tried afterwards, its median miss was 18%. We found none at In or H, or in a film.", "series": "Quadrupole couplings: added H atoms in amorphous Ga–Zn oxide (Ga:Zn = 2:1)", "cell": {"name": "cell 1, site 96", "atoms_with_no_defect": "Ga48 Zn24 O96", "side_Å": 12.83, "film's_density_g/cm³": 5.08}, "charge": "+1", "hydrogen_is": "a hydroxyl", "atoms_within_4_Å_of_the_defect_or_described_below,_by_their_numbers_in_this_cell,_xyz_in_Å": "H 168: 0.00 0.00 0.00; O 120: 0.65 -0.46 0.61; O 122: -1.08 0.81 -0.87; Ga 37: 2.22 -0.69 -0.31; O 98: -1.79 -0.81 1.38; Ga 40: -0.13 -0.68 2.36; Ga 26: -2.32 0.74 0.52; Ga 17: -0.27 2.44 -1.02; O 166: 1.57 -1.25 -1.89; Zn 62: -1.67 -2.25 0.12; Zn 50: -0.28 -1.34 -2.59; O 96: 0.49 3.11 0.55; O 103: 0.05 1.12 3.00; O 124: 3.20 0.91 -0.08; O 156: -1.09 -2.72 -1.59; O 154: 1.32 2.27 -2.08; O 76: -2.04 2.30 1.46; Ga 12: -0.36 2.72 2.15; O 145: 1.48 -1.59 3.01; O 84: 3.34 -1.85 0.52", "about_this_form": ["The film doesn't go back once this defect is undone, so its changes include a lasting rearrangement."], "nuclei": [{"nucleus": "²H of atom 168", "is": "a hydroxyl's H", "neighbours_(and_how_many_O_each_metal_has)": "nearest O at 1.008 and 1.60 Å; its O has Ga at 1.84 Å (4 O), Ga at 1.93 Å (5 O)", "C_Q_MHz": {"r²SCAN": 0.167, "LAK": 0.164, "HSE06": 0.167}, "η": {"r²SCAN": 0.17, "LAK": 0.17, "HSE06": 0.16}}, {"nucleus": "¹⁷O of atom 120", "is": "a hydroxyl's O", "neighbours_(and_how_many_O_each_metal_has)": "Ga at 1.84 Å (4 O), Ga at 1.93 Å (5 O); H at 1.008 Å", "from_the_defect_Å": 1.01, "in_the_perfect_film": "Ga at 1.81 Å (4 O), Ga at 1.86 Å (5 O), Zn at 2.00 Å (4 O)", "moved_from_there_Å": 0.72, "in_the_perfect_film_in_r²SCAN": {"C_Q_MHz": 5.2, "η": 0.69}, "C_Q_MHz": {"r²SCAN": 6.38, "LAK": 6.1, "HSE06": 6.57}, "η": {"r²SCAN": 0.39, "LAK": 0.52, "HSE06": 0.36}}, {"nucleus": "⁶⁷Zn of atom 62", "is": "the most changed metal within 4 Å", "neighbours": "O at 1.87, 1.92, 1.94 and 2.46 Å; nearest metal Ga at 2.82 Å", "from_the_defect_Å": 2.81, "in_the_perfect_film": "O at 1.90, 1.99, 2.00 and 2.03 Å; nearest metal Ga at 2.81 Å", "moved_from_there_Å": 0.6, "in_the_perfect_film_in_r²SCAN": {"C_Q_MHz": 31.7, "η": 0.48}, "C_Q_MHz": {"r²SCAN": 42.8, "LAK": 43.6, "HSE06": 43.7}, "η": {"r²SCAN": 0.56, "LAK": 0.54, "HSE06": 0.6}}], "other_atoms_within_4_Å": {"columns": "the atom (and its neighbours), its distance from the defect in Å, C_Q in MHz in the perfect film in r²SCAN, the same here in r²SCAN, LAK and HSE06, and η here in r²SCAN", "rows": ["O 122 (Ga2, was Ga2Zn) 1.60 4.28 3.70 3.46 3.87 0.94", "Ga 37 (4 O) 2.35 17.2 -15.6 -15.8 -16.5 0.82", "O 98 (Ga2Zn) 2.41 4.16 5.28 5.03 5.35 0.22", "Ga 40 (5 O) 2.46 -14.0 14.0 14.1 14.4 0.59", "Ga 26 (4 O) 2.49 14.7 6.5 6.6 6.8 0.36", "Ga 17 (4 O) 2.66 14.1 15.4 15.5 16.1 0.83", "O 166 (Ga2Zn) 2.76 4.83 5.19 4.78 5.36 0.82", "Zn 50 (3 O) 2.93 46.0 42.6 43.0 43.5 0.90", "O 96 (Ga2Zn) 3.19 4.19 4.04 3.77 4.16 0.59", "O 103 (Ga3) 3.20 6.44 6.43 5.92 6.64 0.36", "O 124 (Ga3) 3.33 5.63 5.56 5.13 5.80 0.09", "O 156 (GaZn2) 3.33 5.12 5.48 5.07 5.61 0.57", "O 154 (Ga2Zn2) 3.35 -2.94 -3.07 -2.94 -3.20 0.20", "O 76 (Ga2Zn) 3.40 5.37 5.22 4.76 5.43 0.60", "Ga 12 (4 O) 3.48 -9.3 -11.1 -11.1 -11.5 0.88", "O 145 (Ga3) 3.71 4.82 5.27 4.91 5.47 0.49", "O 84 (Ga3) 3.85 5.56 5.76 5.34 5.97 0.22"]}, "run_times": ["r²SCAN ground state, with core levels and field gradients, in VASP, 2 runs (168 to 169 atoms): 545 to 550 s each on 16 vCPUs (AMD EPYC, Intel Xeon).", "LAK ground state, with core levels and field gradients, in VASP (169 atoms): 512 s on 16 vCPUs (AMD EPYC).", "HSE06 ground state, with core levels and field gradients, in VASP (169 atoms): 3,350 s on 16 vCPUs (Intel Xeon)."]}